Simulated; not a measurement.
{"formula": "Hg2AsF6", "space_group": "C2/m", "property": "relaxed structure and formation energy", "method": {"name": "r²SCAN+rVV10", "program": "our DFT code", "known_error": "On crystals of molecules or chains in our tests, it missed measured formation enthalpies by 0.07 eV per atom and volumes by 3% on average; but in 131 F-rich crystals, r²SCAN+rVV10, mostly without a U, made every volume smaller than the measured one, by 6% on average. Its competing phases and elements may have used any of our builds. Put on one zero, their energies agreed within 0.13 meV per atom in nine of ten, but about one magnetic run in fifty ended in another state."}, "notes": ["The values with spin–orbit coupling rest on a further run, with no atom moved. All the others leave it out. In our tests on six compounds, our DFT code and VASP differed by 0.01 eV per atom on average in the coupling's effect on the formation energy.", "The hull is built from a list of measured and predicted phases of these elements, in the same method. Most of those were relaxed by a learned potential and then loosely by DFT, which in a few left the potential's cell as it was.", "The states at the Fermi level are averaged over about 0.1 eV.", "A label such as F1 counts that element's sites, in the structure's order."], "values": {"formation_energy_eV_per_atom": -1.922, "energy_above_hull_meV_per_atom": 1, "cohesive_energy_eV_per_atom": 3.02, "band_gap_eV": 0.0, "states_at_fermi_level_per_eV_per_atom": 0.04, "unenhanced_sommerfeld_coefficient_mJ_per_K2_per_mol_of_atoms": 0.1, "density_g_per_cm3": 6.9, "volume_Å3_per_atom": 15.79, "magnetic_order": "none", "formation_energy_with_spin_orbit_eV_per_atom": -1.91, "band_gap_with_spin_orbit_eV": 0.0, "states_at_fermi_level_with_spin_orbit_per_eV_per_atom": 0.05, "dimensions_of_bonding": 1, "is_polar": false, "nearest_neighbours_Å": {"As–F": 1.74, "Hg–Hg": 2.68}, "neighbours": {"Hg": "2 Hg at 2.68 Å (156° apart)", "As": "6 F at 1.74 Å [AsF₆ octahedron]", "F1": "1 As at 1.74 Å", "F2": "1 As at 1.74 Å", "F3": "1 As at 1.74 Å"}, "lowest_mixture_of_other_formulas": [{"formula": "Hg3(AsF6)2", "space_group": "P2_1/c", "share_of_atoms": 0.63, "formation_energy_eV_per_atom": -2.027, "structure_is_from": "the Materials Project"}, {"formula": "HgF", "space_group": "I4/mmm", "share_of_atoms": 0.222, "formation_energy_eV_per_atom": -1.377, "structure_is_from": "the Materials Project"}, {"formula": "AsF3", "space_group": "Pna2_1", "share_of_atoms": 0.148, "formation_energy_eV_per_atom": -2.296, "structure_is_from": "the Materials Project"}], "energy_above_that_mixture_meV_per_atom": 1}, "structure": {"cell": {"a": 5.244, "b": 9.751, "c": 5.564, "beta": 92.87}, "sites": [["Hg", "4g", 0, 0.2781, 0], ["As", "2c", 0, 0, 0.5], ["F", "4h", 0, 0.1784, 0.5], ["F", "4i", 0.1825, 0, 0.2463], ["F", "4i", 0.2771, 0, 0.6865]], "relaxed_in": "r²SCAN+rVV10", "before_relaxation": {"source": "a calculated one from the Materials Project", "space_group": "P2_1/c", "cell": {"a": 5.369, "b": 11.351, "c": 9.965, "beta": 90.83}, "sites": [["Hg", "4e", 0.0006, 0.0257, 0.3717], ["Hg", "4e", 0.0165, 0.5969, 0.3842], ["As", "4e", 0.4964, 0.7011, 0.6673], ["F", "4e", 0.2183, 0.7248, 0.5745], ["F", "4e", 0.2294, 0.1793, 0.7398], ["F", "4e", 0.3195, 0.6746, 0.8096], ["F", "4e", 0.3286, 0.2287, 0.9757], ["F", "4e", 0.4845, 0.5526, 0.6262], ["F", "4e", 0.4957, 0.1486, 0.2953]]}}, "notes_on_the_results": {"notes": ["DFT reaches this structure both by itself and after a learned potential has taken the relaxation's first steps. No distortion of lower symmetry was looked for, except any that an order of spins or orbitals brings, so the crystal may be unstable against one.", "The crystal's relaxation began in space group P2_1/c with 36 atoms in the primitive cell, and ended within 0.03 Å of the higher symmetry of space group C2/m.", "The strongest bonds, judged by their lengths, form chains and separate AsF₆ groups, and the shortest contact between those is F–F at 2.84 Å. That joins two of one kind of part, and not parts of different kinds.", "The formation energy is relative to solid Hg, grey As and F₂ molecules.", "Another structure of this formula, one from the Materials Project in space group P2_1/c, lies 3 meV per atom below the crystal, which counts as a tie, and its volume is about 2% larger.", "No lower state came from starting with parallel spins."]}, "run_times": {"relaxation_and_ground_state": ["The learned potential PET-MAD, first guess at the structure, which DFT may not use (36 atoms): 22 s on 4 vCPUs (AMD EPYC).", "Our DFT code, r²SCAN+rVV10 single point, 6 runs: from 6 s (9 atoms, 144 k-points, spin-polarised, light settings) to 1.9 min (36 atoms, 16 k-points, spin-polarised) on 4 vCPUs, summing to 2.9 min.", "Our DFT code, r²SCAN+rVV10 relaxation, 6 runs: from 9 s (9 atoms, 300 k-points, 7 steps) to 87 s (36 atoms, 45 k-points, 14 steps) on 16 vCPUs, summing to 4.2 min.", "Our DFT code, r²SCAN+rVV10 relaxation, 4 runs: from 3 s (36 atoms, 20 k-points, 2 steps) to 8 s (36 atoms, 45 k-points, 14 steps) on one H100 GPU, summing to 18 s.", "Our DFT code, r²SCAN+rVV10 relaxation, 2 runs (36 atoms): 30 s (12 k-points, 6 steps) and 2.3 min (20 k-points, 8 steps) on 4 vCPUs (AMD EPYC).", "Our DFT code, r²SCAN+rVV10 single point with band energies (9 atoms, 320 k-points, bands at 452 k-points): 8 s on 16 vCPUs (AMD EPYC).", "Our DFT code, r²SCAN+rVV10 single point with density of states (9 atoms, 180 k-points, 1,440-point k-mesh for the density of states): 3 s on one H100 GPU.", "Our DFT code, r²SCAN+rVV10+SOC single point with density of states (9 atoms, 180 k-points, 1,440-point k-mesh for the density of states): 37 s on 16 vCPUs (AMD EPYC).", "Together these used 1.7 vCPU-hours and 21 s of an H100."]}}